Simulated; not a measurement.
{"title": "BH₃(g) + Cl* → BH₂* + HCl(g), at a surface Si atom on Cl-covered Si(001)-2×1", "sort": "exchange with a surface group", "process": "epitaxy on Si from the vapour, or its doping, pretreatment or contamination", "equation": "BH₃(g) + Cl* → BH₂* + HCl(g)", "surface": "Cl-covered Si(001)-2×1: rows of dimers, eight to a cell. Each dangling bond bears Cl. The site is a surface Si atom. In the equation, * marks a group on the surface.", "molecules": ["borane"], "series": [{"series": "exchange with a surface group, as the reaction changes (crystal: Si; face: (001)-2×1; cover of the other sites: Cl; at a surface Si atom)", "what_changes": "the reaction", "here": "BH₃(g) + Cl* → BH₂* + HCl(g)"}, {"series": "exchange with a surface group, as the crystal changes (reaction: BH₃(g) + Cl* → BH₂* + HCl(g); face: (001)-2×1; cover of the other sites: Cl)", "what_changes": "the crystal", "here": "Si, at a surface Si atom"}, {"series": "exchange with a surface group, as the face changes (reaction: BH₃(g) + Cl* → BH₂* + HCl(g); crystal: Si; cover of the other sites: Cl; at a surface Si atom)", "what_changes": "the face", "here": "(001)-2×1"}, {"series": "exchange with a surface group, as the site's atoms change (reaction: BH₃(g) + Cl* → BH₂* + HCl(g); crystal: Si; face: (001)-2×1; cover of the other sites: Cl)", "what_changes": "the site's atoms", "here": "at a surface Si atom"}], "method": {"slab": "The slab has 7 atomic layers, and was built at the bulk's r²SCAN+rVV10 lattice constants. Its lowest two layers are held, as is the underside's ending of H. The top's reconstruction and cover were chosen, and weren't tested against others. For this record DFT relaxed all but the 64 held atoms of the slab's 160 (Si₁₁₂H₃₂Cl₁₆), in a periodic cell of 15.37 by 15.37 Å at 90° (2.36 nm²) that is 27.5 Å high. Any DFT that went into making the slab beforehand, as for its lattice constants, was done in our DFT code, another plane-wave PAW code.", "dft": "Plane-wave PAW DFT in VASP 6.6.1, with a cutoff of 500 eV, the single k-point (0.25, 0.25), Gaussian smearing of 0.02 eV and a dipole correction. Each gas is one molecule in a box, at the same cutoff. The PAW datasets are VASP's B_GW, Cl_h, H_GW and Si, whose projectors are applied in real space on slabs. Structures were converged on r²SCAN+rVV10's own forces, to 0.03 eV/Å unless a doubt says otherwise, by our optimiser, in which a learned potential only chooses the next point. Each energy is then a single point from a fresh start, with its total moment held at a whole number. Where a closed shell on a slab had orbitals that polarise easily, or a narrow gap, a start with opposed moments was tried too, and a triplet if that won, if the gap was narrow or, in r²SCAN+rVV10, if one atom had filled and empty levels close together. A molecule with a small gap was tried at other total moments. Other methods began from r²SCAN+rVV10's moments, and on a slab kept an open shell's total. The lowest state is given, and that search can miss a lower one. The values in HSE06-D3(BJ), rev-vdW-DF2 and RPBE are such single points on r²SCAN+rVV10's structures, and not those methods' own minima or saddles. RPBE has no dispersion term, so can put a state that dispersion binds, as it does a large adsorbed molecule, far too high. Short launches in RPBE start each run, seed its spins, and print the charges of r²SCAN+rVV10's orbitals, which they then hold still. Their energies and forces, of which VASP can warn, aren't used.", "search": "Paths were searched with the potential PET-MAD (PET-MAD-S 1.6, learned from r²SCAN without spin), with D3(BJ) added. From 1 choice of reacting atoms it relaxed 108 poses with the bonds half made, tried to climb from 20 of them to saddles, and drove the bonds from 10 other starts, and found 4 paths, repeats included. 2 of the lowest paths were then tried in DFT. The record gives one that runs downhill from the gas if there is one, and otherwise the lowest, preferring those without side reactions. Each saddle has a negative curvature in DFT, and was followed down on both sides. A lower path, or another reaction altogether, may exist. Any barrier between the gas and the path's start wasn't searched for in DFT.", "clusters": "A value “on a cluster” is the slab's in HSE06-D3(BJ), plus the named method's less HSE06-D3(BJ)'s on H11BCl2Si4, which is cut from each structure around the reacting atoms, with H on its 8 cut bonds. A gas is its own cluster. Those runs are PySCF's, all-electron and scalar-relativistic (X2C), with density fitting and no counterpoise correction. The functionals are in x2c-TZVPPall with added diffuse functions, and the VV10 and rVV10 terms are evaluated on densities that were converged without them. CCSD(T) is on restricted Hartree–Fock orbitals in x2c-TZVPPall, with a frozen core, and without the empty natural orbitals that MP2 and HSE06 hardly fill. MP2 adds those orbitals and the step to x2c-QZVPPall with diffuse functions, without extrapolating. Whatever the cluster leaves out, such as most of a molecule's binding by dispersion, stays the hybrid's. As a test of the cut, the change from r²SCAN+rVV10 to HSE06-D3(BJ) in the barrier differs by 0.02 eV between cluster and slab, or 1% of that value. In six other cases, ωB97M-V's values on a cluster lay a mean 0.07 eV (6%) from its values on the whole slab in our DFT code, mostly binding more, and 0.19 eV (25%) for one adsorption.", "zero_point_terms": "They are harmonic, from the vibrations of 9 atoms at and around the reacting bonds, with all the others held. Each is for r²SCAN+rVV10's own states, and needn't suit a method whose value is between others. DFT's are from central differences of 0.03 Å, which soften the turning of an X–H, so that a free H₂'s or HF's reads up to about 200i cm⁻¹. "}, "known_errors": ["This sort of step hasn't been checked against measurements. Where 17 of our saddles' energies from the gas were set against experiments, mostly for small molecules on silicon and metals, r²SCAN+rVV10 was off by 0.38 eV on average (70% of their mean size), and too low in 16. On the same structures the error was 0.30 eV (55%) in rev-vdW-DF2, 0.28 eV (51%) in RPBE. These checks, and any counts of repeated searches, are from calculations in our DFT code, another code. On our DFT code's structures for 81 cases, VASP's barriers and energies differed from that code's by a mean 0.016 eV in r²SCAN+rVV10 (1.4% of their mean size), by 0.009 eV or less in HSE06-D3(BJ) and RPBE (under 1%), and by 0.031 eV in rev-vdW-DF2 (3%). In the 38 quickest of 64 cases that were repeated whole, r²SCAN+rVV10's values differed by a median 0.013 eV (1%). But three of those searches ended with another path or site, and had values up to fourfold, or 1.5 eV, apart.", "In 94 random steps of this kind, a second search with two to four times the tries found a path more than 0.1 eV lower, or one with no barrier, in 6, where barriers averaged 1.0 eV. Six slower ones hadn't ended, and neither search can find a mechanism that wasn't among its routes.", "In our DFT code, a finer k-mesh moved barriers and reaction energies by under 0.01 eV on average (under 1%), and by 0.17 eV at most.", "Energies are electronic ones, extrapolated to no smearing, with no zero-point, thermal or entropy terms and no spin–orbit coupling. They hold for this slab and coverage, and the slab's size wasn't varied for this case."], "reacting_bonds": {"site_and_mechanism": "the two bonds swap partners", "bonds_to_form": ["B161–Si11", "H162–Cl159"], "bonds_to_break": ["B161–H162", "Si11–Cl159"]}, "outcome": "One saddle was found on the path.", "values": [{"quantity": "barrier", "definition": "The energy of the saddle less that of the path's start.", "eV": {"r²SCAN+rVV10": 1.77, "CCSD(T) on a cluster": 2.13, "HSE06-D3(BJ)": 1.75, "rev-vdW-DF2": 1.61, "RPBE": 2.07, "ωB97M-V on a cluster": 2.08}, "agreement": "The slab's 3 methods with dispersion span 0.16 eV, or 9% of r²SCAN+rVV10's value.", "zero_point_term_to_add_eV": {"r²SCAN+rVV10": -0.08}}, {"quantity": "saddle's energy from the gas", "definition": "The energy of the saddle less that of the reactants apart. It's negative where the saddle lies below the gas's level.", "eV": {"r²SCAN+rVV10": 1.56, "CCSD(T) on a cluster": 1.97, "HSE06-D3(BJ)": 1.52, "rev-vdW-DF2": 1.39, "RPBE": 2.19, "ωB97M-V on a cluster": 1.89}, "agreement": "The slab's 3 methods with dispersion agree on the sign, and span 0.17 eV, or 11% of r²SCAN+rVV10's value. RPBE, without dispersion, has the same sign as r²SCAN+rVV10.", "zero_point_term_to_add_eV": {"r²SCAN+rVV10": 0.0}}, {"quantity": "reverse barrier", "definition": "The energy of the saddle less that of the path's end.", "eV": {"r²SCAN+rVV10": 1.28, "CCSD(T) on a cluster": 1.56, "HSE06-D3(BJ)": 1.32, "rev-vdW-DF2": 1.17, "RPBE": 1.4, "ωB97M-V on a cluster": 1.48}, "agreement": "The slab's 3 methods with dispersion span 0.15 eV, or 12% of r²SCAN+rVV10's value.", "zero_point_term_to_add_eV": {"r²SCAN+rVV10": -0.09}}, {"quantity": "largest rise", "definition": "Each method's own largest rise from one state to a later one, between the reactants and the products, among the states that it calculated. In r²SCAN+rVV10 it's from the path's start to the saddle.", "eV": {"r²SCAN+rVV10": 1.77, "CCSD(T) on a cluster": 2.13, "HSE06-D3(BJ)": 1.75, "rev-vdW-DF2": 1.61, "RPBE": 2.19, "ωB97M-V on a cluster": 2.08}, "agreement": "The slab's 3 methods with dispersion span 0.16 eV, or 9% of r²SCAN+rVV10's value.", "zero_point_term_to_add_eV": {"r²SCAN+rVV10": -0.08}}, {"quantity": "adsorption energy", "definition": "The energy of the path's start less that of the reactants apart. It's negative where the gas binds, before it reacts. Only places near the reacting sites were searched.", "eV": {"r²SCAN+rVV10": -0.22, "CCSD(T) on a cluster": -0.16, "HSE06-D3(BJ)": -0.23, "rev-vdW-DF2": -0.22, "RPBE": 0.11, "ωB97M-V on a cluster": -0.19}, "agreement": "The slab's 3 methods with dispersion agree on the sign, and span 0.01 eV, or 5% of r²SCAN+rVV10's value. RPBE, without dispersion, has the opposite sign to r²SCAN+rVV10.", "zero_point_term_to_add_eV": {"r²SCAN+rVV10": 0.08}}, {"quantity": "reaction energy", "definition": "The energy of the products apart less that of the reactants apart. It's negative where the step releases energy. The surface after was relaxed from this path's end, and may not be in its lowest form.", "eV": {"r²SCAN+rVV10": 0.7, "CCSD(T) on a cluster": 0.73, "HSE06-D3(BJ)": 0.67, "rev-vdW-DF2": 0.65, "RPBE": 0.62, "ωB97M-V on a cluster": 0.79}, "agreement": "The slab's 3 methods with dispersion agree on the sign, and span 0.05 eV, or 7% of r²SCAN+rVV10's value. RPBE, without dispersion, has the same sign as r²SCAN+rVV10.", "zero_point_term_to_add_eV": {"r²SCAN+rVV10": -0.02}}, {"quantity": "reaction energy before anything leaves", "definition": "The energy of the path's end less that of the reactants apart.", "eV": {"r²SCAN+rVV10": 0.28, "CCSD(T) on a cluster": 0.42, "HSE06-D3(BJ)": 0.2, "rev-vdW-DF2": 0.22, "RPBE": 0.79, "ωB97M-V on a cluster": 0.42}, "agreement": "The slab's 3 methods with dispersion agree on the sign, and span 0.08 eV, or 29% of r²SCAN+rVV10's value. RPBE, without dispersion, has the same sign as r²SCAN+rVV10.", "zero_point_term_to_add_eV": {"r²SCAN+rVV10": 0.08}}, {"quantity": "desorption energy of what leaves", "definition": "The energy of the products apart less that of the path's end. It includes the surface's relaxation afterwards, and no barrier to it was searched for.", "eV": {"r²SCAN+rVV10": 0.42, "CCSD(T) on a cluster": 0.32, "HSE06-D3(BJ)": 0.47, "rev-vdW-DF2": 0.43, "RPBE": -0.17, "ωB97M-V on a cluster": 0.37}, "agreement": "The slab's 3 methods with dispersion agree on the sign, and span 0.05 eV, or 12% of r²SCAN+rVV10's value. RPBE, without dispersion, has the opposite sign to r²SCAN+rVV10.", "zero_point_term_to_add_eV": {"r²SCAN+rVV10": -0.1}}], "rate_constants": {"about": "log₁₀ of rates in s⁻¹ over one saddle at one site, by harmonic transition-state theory. Each takes its method's energies, and r²SCAN+rVV10's quantum vibrations of the atoms that the zero-point terms cover, with those under 50 cm⁻¹ raised to that. The spread is that of the methods with dispersion. It isn't the whole error, since tunnelling, other paths, anharmonic motion and the other atoms' entropy are left out. None is given where a barrier is too low for the theory, or from a molecule that the method binds by under 3kT. They haven't been checked against measurements, and aren't rates of growth or etching.", "tables": [{"of": "From the gas over the saddle. It's for a free site and an ideal gas at 1 Torr, and holds while adsorbed molecules mostly desorb again. None is given where they would mostly fill the site. ", "rates": [{"celsius": 400, "log10_per_second": {"r²SCAN+rVV10": -9.0, "CCSD(T) on a cluster": -12.1, "HSE06-D3(BJ)": -8.7, "rev-vdW-DF2": -7.7, "RPBE": -13.7, "ωB97M-V on a cluster": -11.5}, "spread_in_decades": 4.4}, {"celsius": 600, "log10_per_second": {"r²SCAN+rVV10": -6.2, "CCSD(T) on a cluster": -8.6, "HSE06-D3(BJ)": -6.0, "rev-vdW-DF2": -5.3, "RPBE": -9.9, "ωB97M-V on a cluster": -8.2}, "spread_in_decades": 3.3}, {"celsius": 800, "log10_per_second": {"r²SCAN+rVV10": -4.4, "CCSD(T) on a cluster": -6.4, "HSE06-D3(BJ)": -4.3, "rev-vdW-DF2": -3.7, "RPBE": -7.4, "ωB97M-V on a cluster": -6.0}, "spread_in_decades": 2.7}, {"celsius": 1000, "log10_per_second": {"r²SCAN+rVV10": -3.2, "CCSD(T) on a cluster": -4.8, "HSE06-D3(BJ)": -3.0, "rev-vdW-DF2": -2.5, "RPBE": -5.7, "ωB97M-V on a cluster": -4.5}, "spread_in_decades": 2.3}]}, {"of": "Backwards from the path's end over the saddle. The molecule can desorb instead, so this doesn't rank gases by how readily they react. ", "rates": [{"celsius": 400, "log10_per_second": {"r²SCAN+rVV10": 3.9, "CCSD(T) on a cluster": 1.8, "HSE06-D3(BJ)": 3.6, "rev-vdW-DF2": 4.7, "RPBE": null, "ωB97M-V on a cluster": 2.4}, "spread_in_decades": 2.9}, {"celsius": 600, "log10_per_second": {"r²SCAN+rVV10": 6.0, "CCSD(T) on a cluster": null, "HSE06-D3(BJ)": 5.8, "rev-vdW-DF2": 6.6, "RPBE": null, "ωB97M-V on a cluster": 4.9}}, {"celsius": 800, "log10_per_second": {"r²SCAN+rVV10": 7.3, "CCSD(T) on a cluster": null, "HSE06-D3(BJ)": 7.1, "rev-vdW-DF2": 7.8, "RPBE": null, "ωB97M-V on a cluster": null}}, {"celsius": 1000, "log10_per_second": {"r²SCAN+rVV10": null, "CCSD(T) on a cluster": null, "HSE06-D3(BJ)": 8.1, "rev-vdW-DF2": null, "RPBE": null, "ωB97M-V on a cluster": null}}]}]}, "notes": ["HSE06-D3(BJ)'s exact exchange is on VASP's coarser grid (PRECFOCK = Fast). "], "states": {"about": "All of these are r²SCAN+rVV10's, unless a key names another method. An atom's number is its place in the cell, and a bonded neighbour is any atom within about 1.3 times the sum of the covalent radii, which at a saddle can be a mere contact. Energies count from the surface before the step, with any arriving gas far away. An imaginary wavenumber is from DFT's curvature along a direction that the optimiser's model gave, so its size is roughly a lower limit. Stiff vibrations are the harmonic ones above 1300 cm⁻¹, of the atoms around the reacting bonds alone. A slab's gap and edges are those of the whole thin slab at its k-points, surface states and underside included, so they aren't the material's own. Those points omit Γ, so they can overstate even the slab's gap, and serve only to compare states. Where a molecule has no bound empty level, its LUMO is a state of its box. The dipole is the whole cell's, and is positive where its positive end is on top. Bader's charges are left out where their basins were doubtful, and on a slab with covalent bonds between like atoms, where their signs can mislead. Hirshfeld's are on another scale, and are usually several times smaller. ", "in_order": [{"state": "the surface before the step", "is": "a minimum", "lengths_Å": {"Si11–Cl159": 2.06}, "bonded_neighbours_Å": {"Si11": "Cl159 2.06, Si23 2.35, Si27 2.35, Si12 2.42", "Cl159": "Si11 2.06"}, "hirshfeld_charges_e": {"Si11": 0.1, "Cl159": -0.09}, "gap_eV": {"r²SCAN+rVV10": 1.84, "HSE06-D3(BJ)": 2.29}, "band_edges_from_the_vacuum_eV": {"r²SCAN+rVV10": {"highest_filled": -6.37, "lowest_empty": -4.53}, "HSE06-D3(BJ)": {"highest_filled": -6.68, "lowest_empty": -4.4}}, "dipole_e_Å": -1.16}, {"state": "the arriving gas", "is": "a molecule of BH₃", "lengths_Å": {"B161–H162": 1.19}, "stiff_vibrations_per_cm": [2551, 2684, 2687], "bonded_neighbours_Å": {"B161": "H162 1.19, H163 1.19, H164 1.19", "H162": "B161 1.19"}, "hirshfeld_charges_e": {"B161": 0.16, "H162": -0.05}, "homo_lumo_gap_eV": {"r²SCAN+rVV10": 6.29, "HSE06-D3(BJ)": 7.18}}, {"state": "the path's start", "is": "a minimum", "energy_eV": -0.22, "lengths_Å": {"B161–Si11": 4.52, "H162–Cl159": 3.12, "B161–H162": 1.19, "Si11–Cl159": 2.05}, "stiff_vibrations_per_cm": [2532, 2654, 2661], "bonded_neighbours_Å": {"Si11": "Cl159 2.05, Si23 2.36, Si27 2.36, Si12 2.42", "Cl159": "Si11 2.05", "B161": "H164 1.19, H162 1.19, H163 1.19", "H162": "B161 1.19"}, "hirshfeld_charges_e": {"Si11": 0.1, "Cl159": -0.06, "B161": 0.03, "H162": -0.09}, "gap_eV": {"r²SCAN+rVV10": 1.83, "HSE06-D3(BJ)": 2.28}, "dipole_e_Å": -1.31}, {"state": "the saddle", "is": "a saddle", "energy_eV": 1.56, "lengths_Å": {"B161–Si11": 2.18, "H162–Cl159": 1.71, "B161–H162": 1.52, "Si11–Cl159": 2.87}, "angles_deg": {"H162–B161–Si11": 53, "Cl159–Si11–B161": 76, "B161–H162–Cl159": 155, "Si11–Cl159–H162": 35}, "imaginary_wavenumber_per_cm": 880, "stiff_vibrations_per_cm": [2565, 2655], "bonded_neighbours_Å": {"Si11": "H162 1.76, B161 2.18, Si27 2.33, Si23 2.34, Si12 2.36", "Cl159": "none", "B161": "H164 1.19, H163 1.19, H162 1.52, Cl160 2.04, Si11 2.18", "H162": "B161 1.52, Si11 1.76"}, "hirshfeld_charges_e": {"Si11": 0.07, "Cl159": -0.18, "B161": -0.03, "H162": 0.02}, "gap_eV": {"r²SCAN+rVV10": 1.82, "HSE06-D3(BJ)": 2.26}, "dipole_e_Å": -1.09, "other_bonds_since_the_reactants": "Cl160–B161 formed"}, {"state": "the path's end", "is": "a minimum", "energy_eV": 0.28, "lengths_Å": {"B161–Si11": 2.03, "H162–Cl159": 1.34, "B161–H162": 2.58, "Si11–Cl159": 3.3}, "stiff_vibrations_per_cm": [2156, 2540, 2631], "bonded_neighbours_Å": {"Si11": "B161 2.03, Si27 2.37, Si23 2.37, Si12 2.42", "Cl159": "H162 1.34, B161 2.04", "B161": "H164 1.19, H163 1.20, Si11 2.03, Cl159 2.04", "H162": "Cl159 1.34"}, "hirshfeld_charges_e": {"Si11": 0.03, "Cl159": 0.12, "B161": -0.09, "H162": 0.07}, "gap_eV": {"r²SCAN+rVV10": 1.84, "HSE06-D3(BJ)": 2.29}, "dipole_e_Å": -1.03, "other_bonds_since_the_reactants": "Cl159–B161 formed"}, {"state": "the surface after the step", "is": "a minimum", "lengths_Å": {"B161–Si11": 2.0}, "stiff_vibrations_per_cm": [2596, 2702], "bonded_neighbours_Å": {"Si11": "B161 2.00, Si27 2.37, Si23 2.37, Si12 2.41", "B161": "H164 1.19, H163 1.19, Si11 2.00"}, "hirshfeld_charges_e": {"Si11": 0.03, "B161": 0.05}, "gap_eV": {"r²SCAN+rVV10": 1.84, "HSE06-D3(BJ)": 2.29}, "band_edges_from_the_vacuum_eV": {"r²SCAN+rVV10": {"highest_filled": -6.32, "lowest_empty": -4.47}, "HSE06-D3(BJ)": {"highest_filled": -6.62, "lowest_empty": -4.34}}, "dipole_e_Å": -1.1}, {"state": "the leaving gas", "is": "a molecule of HCl", "lengths_Å": {"H162–Cl159": 1.28}, "stiff_vibrations_per_cm": [2974], "bonded_neighbours_Å": {"Cl159": "H162 1.28", "H162": "Cl159 1.28"}, "hirshfeld_charges_e": {"Cl159": -0.11, "H162": 0.11}, "homo_lumo_gap_eV": {"r²SCAN+rVV10": 7.8, "HSE06-D3(BJ)": 8.31}}]}, "structures": {"about": "Positions in Å of the reacting groups and the atoms that hold them, with the vacuum along +z. The slab is periodic in its plane, so two bonded atoms may be printed a cell apart. The minima and saddles are r²SCAN+rVV10's.", "the path's start": "Si11 8.38 7.68 14.98; Si12 10.80 7.69 14.96; Si23 7.78 5.76 13.75; Si27 7.78 9.61 13.77; Cl159 7.62 7.62 16.89; Cl160 11.61 7.60 16.88; B161 10.54 8.71 18.83; H162 9.81 9.41 18.20; H163 11.59 9.13 19.19; H164 10.12 7.68 19.26", "the saddle": "Si11 8.44 7.69 14.90; Si12 10.79 7.70 14.75; Si23 7.75 5.75 13.78; Si27 7.79 9.62 13.77; Cl159 6.02 8.58 16.17; Cl160 10.82 7.89 16.95; B161 8.84 7.44 17.02; H162 7.67 8.19 16.40; H163 8.45 8.01 17.99; H164 8.82 6.25 17.04", "the path's end": "Si11 8.40 7.69 15.13; Si12 10.81 7.68 14.97; Si23 7.79 5.81 13.81; Si27 7.80 9.57 13.82; Cl159 6.28 8.99 17.29; Cl160 11.67 7.68 16.85; B161 7.94 7.81 17.10; H162 6.90 10.17 17.18; H163 8.75 8.46 17.70; H164 7.57 6.80 17.61"}, "run_times": ["relaxations with the learned potential PET-MAD and D3(BJ) (160 atoms): 38 s on 8 vCPUs (AMD EPYC).", "search for the step's paths with the learned potential PET-MAD and D3(BJ) (164 atoms): 5,761 s on 16 vCPUs (AMD EPYC).", "single points of a molecule or a capped cluster in HSE06-D3(BJ), ωB97M-V, r²SCAN+rVV10, in a triple-zeta basis, in PySCF, 7 runs (2 to 18 atoms): 8 to 163 s each on 8 vCPUs (AMD EPYC, Intel Xeon).", "CCSD(T) of a molecule or a capped cluster in a triple-zeta basis, with MP2 in a quadruple-zeta one, in PySCF, 4 runs (2 to 16 atoms): 6 to 194 s each on 8 vCPUs (AMD EPYC, Intel Xeon).", "CCSD(T) of a molecule or a capped cluster in a triple-zeta basis, with MP2 in a quadruple-zeta one, in PySCF, 3 runs (18 atoms): 262 to 287 s each on 16 vCPUs (AMD EPYC)."]}